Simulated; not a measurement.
{"formula": "LiBr", "space_group": "Fm-3m", "property": "the gap and the moments in HISS, a hybrid with two range separations", "method": {"name": "a middle-range hybrid, starting from the crystal as relaxed in r²SCAN", "program": "dft", "run_in": "HISS", "in_general": "HISS has exact exchange only at middle range (Lucero et al., 2012). Spin–orbit coupling and zero-point motion are left out. Allowing for those, in our tests it usually beat HSE06 in main-group semiconductors above 1.5 eV (tetrahedral ones mostly within 0.3), copper and silver halides, and wide-gap ionic crystals, though there it stays too narrow. Narrower gaps were too wide, and transition-metal oxides' by up to 3 eV. The DFT code gives the levels and the moments, and our own scripts find the band edges among them.", "caveats": ["The authors of HISS fitted its three parameters partly to the band gaps of a small set of solids, and this crystal may have been among them."]}, "notes": ["The DFT code calculated the crystal as relaxed in r²SCAN, with no atom moved, in HISS, which has exact exchange only at middle range, on PBE: at most 36%, where two electrons are 0.8 Å apart, and none where they meet or are far apart."], "structure": {"cell": {"a": 5.481}, "sites": [["Li", "4a", 0, 0, 0], ["Br", "4b", 0.5, 0.5, 0.5]], "relaxed_in": "r²SCAN", "starting_structure": "a measured one from the Crystallography Open Database"}, "values": {"band_gap_by_HISS_in_eV": 6.78, "excess_of_the_least_direct_gap_over_the_band_gap_by_HISS_in_eV": 0}, "notes_on_the_results": {"notes": ["Band gap (HISS): 6.78 eV, direct, at Γ. The valence bands are as high at a point near k = (0.13, 0.13, 0), to within 0.01 eV. r²SCAN's own gap is 5.87 eV, and direct. Here k is in the reciprocal axes of the conventional cell."]}, "run_times": {"this_calculation": ["HISS single point with band energies (2 atoms, 5×5×5 k-mesh, bands at 2 k-points): 3 s on 16 vCPUs (AMD EPYC)."]}}